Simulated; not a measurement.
{"formula": "SrMg12", "space_group": "I4/mmm", "property": "Bader charges", "method": {"name": "r²SCAN, with Bader's analysis of the density", "program": "our DFT code", "known_error": "In our tests on over 100 crystals, our DFT code's and VASP's mean charges of an element differed by 0.01 e in the median, and by about 0.3 e at most, in perchlorates, where our DFT code's match a calculation with all the electrons."}, "notes": ["A Bader charge is not an oxidation state: in a salt it's usually smaller, and in an alloy it also counts how the atoms share the space.", "Our own script averages the atoms' charges, and gives any maximum of the density on a bond between two like atoms of a non-metal or metalloid to those atoms.", "Electrons between the atoms, as in an electride, count as an atom's unless the density has a maximum there."], "caution": "Some of these results are doubtful; see the notes after them.", "values": {"mean_charges_e": {"Sr": 1.27, "Mg": null}, "mean_basin_volumes_Å3": {"Sr": 23.2, "Mg": 19.2}, "electrons_outside_the_atoms_per_formula_unit": null}, "structure": {"cell": {"a": 10.445, "c": 5.934}, "sites": [["Sr", "2a", 0, 0, 0], ["Mg", "8f", 0.25, 0.25, 0.25], ["Mg", "8i", 0.3547, 0, 0], ["Mg", "8j", 0.2818, 0.5, 0]], "relaxed_in": "r²SCAN", "starting_structure": "a calculated one from the Alexandria database"}, "ground_state": {"method": "r²SCAN", "program": "our DFT code", "energy_above_hull_meV_per_atom": 6, "magnetic_order": "none"}, "notes_on_the_results": {"notes": ["The density has maxima away from the nuclei, whose 6.80 electrons per formula unit belong to no atom.", "Some are so faint that a small change of the density could remove them. Mg has +0.46 e with them and about −0.11 without, so its charge is not settled.", "The basins leave out 22% of the cell, where the density is under 0.001 electrons per bohr³ or belongs to no atom."]}, "run_times": {"this_property": ["Our DFT code, r²SCAN single point with Bader charges (13 atoms, 320 k-points): 70 s on 4 vCPUs (AMD EPYC)."]}}